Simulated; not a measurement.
{"formula": "CaLa2Cu2O7", "space_group": "I4/mmm", "property": "magnetic ground state among collinear orders", "method": {"name": "r²SCAN", "program": "dft", "known_error": "On insulators without a U in our tests, it told rightly whether a magnet has a net moment or is an antiferromagnet in 124 of 135, missed measured ordered moments by 0.4 μB on average, and gave an order to 9 of 22 that really have none. Its competing phases and elements may have used any of our builds. Put on one zero, their energies agreed within 0.13 meV per atom in nine of ten, but about one magnetic run in fifty ended in another state."}, "notes": ["The moments are spins alone, and a site's is that within a sphere whose radius is about 0.4 of its atom's shortest bond.", "A label such as O2 counts that element's sites, in the structure's order."], "caution": "Some of these results are doubtful; see the notes after them.", "values": {"magnetic_order": "antiferromagnetic", "kind_of_order_is_decided_in_this_method": true, "net_moment_μB_per_formula_unit": 0.0, "site_moments_μB": {"Cu": [0.67, -0.67], "O2": [0.07, -0.07]}, "list_of_orders": [{"order": "the ground state's order (spins opposed in all of the Cu–Cu pairs at 3.79 Å)", "energy_meV_per_magnetic_atom": -59}, {"order": "spins opposed in 3/5 of the Cu–Cu pairs at 3.79 Å (0.3 μB on Cu)", "energy_meV_per_magnetic_atom": -5.5}, {"order": "no moments", "energy_meV_per_magnetic_atom": 0}]}, "structure": {"cell": {"a": 3.813, "c": 20.207}, "sites": [["Ca", "2a", 0, 0, 0], ["La", "4e", 0, 0, 0.1781], ["Cu", "4e", 0, 0, 0.4063], ["O", "2b", 0, 0, 0.5], ["O", "4e", 0, 0, 0.2977], ["O", "8g", 0, 0.5, 0.0979]], "relaxed_in": "r²SCAN", "starting_structure": "a calculated one from the Alexandria database"}, "ground_state": {"method": "r²SCAN", "program": "dft", "energy_above_hull_meV_per_atom": 70}, "notes_on_the_results": {"notes": ["By their coarse meshes of k-points, the list's energies can be several meV off.", "Spins are opposed in all of the Cu–Cu pairs at 3.79 Å and in all at 3.81 Å. The pairs that O bridges at over 140° are Cu–O–Cu at 3.79 Å (180°) and 3.81 Å (175°), all opposed.", "This is the lowest state found from 11 collinear starts. The list's distances and energies, per Cu, are from rougher runs with fewer k-points, on the structure relaxed from parallel spins. With the two compared states relaxed and with the full k-points, this state lies 59 meV per Cu below the state without moments.", "Without a U, the gap in r²SCAN of a compound with moments on an open d shell can be several times too narrow."]}}